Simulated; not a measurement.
{"formula": "AgV2AsO8", "space_group": "P-3m1", "property": "phonon spectrum", "method": {"name": "harmonic phonons by finite displacements in r²SCAN", "program": "Our DFT code for the forces and phonopy 4.13 for the interpolation, with our own scripts for the force constants and sums", "known_error": "In our tests of r²SCAN, 11 of 136 crystals with a measured structure had an imaginary mode, and in 7 crystals whose lowest mode was at 20i to 73i cm⁻¹, VASP's lay within 9 cm⁻¹ of it."}, "notes": ["The force constants are from frozen waves at 4 distinct wavevectors, on a superlattice that is at least 10 Å across.", "The LO–TO splitting is from Born charges and ε∞ found by perturbation theory in our DFT code with r²SCAN.", "The optical frequencies at Γ are without the shift of the longitudinal modes.", "The zone's boundary is listed only where a wave doubles the cell.", "The dispersion's lines are in the reciprocal axes of the conventional cell, and run from Γ up to the wave that doubles the primitive cell. A point with * is interpolated, which is least sure for the lowest branches, and can make a real mode imaginary. At ζ = 0 the longitudinal modes have their shift for that direction.", "A negative frequency is an imaginary one.", "The remaining notes are on the crystal's structure and ground state.", "r²SCAN puts Cu's and Ag's filled d levels too high, so such a compound's gap is typically 0.8 to 1.5 eV too narrow, and can close."], "caution": "Some of these results are doubtful; see the notes after them.", "values": {"has_imaginary_modes": true, "most_imaginary_frequency_cm-1": -113, "most_imaginary_at": "M", "highest_frequency_cm-1": 1047, "optical_frequencies_at_gamma_cm-1": [-110, -110, -74, 50, 50, 138, 159, 159, 204, 207, 207, 222, 277, 277, 290, 318, 318, 391, 391, 411, 411, 419, 423, 448, 448, 687, 687, 800, 800, 917, 991, 1012, 1024], "highest_longitudinal_frequency_at_gamma_cm-1": 1047, "frequencies_at_zone_boundary_cm-1": {"M": [-113, 31, 40, 46, 88, 125, 144, 153, 162, 187, 204, 225, 227, 247, 248, 265, 275, 291, 323, 324, 328, 334, 389, 414, 423, 441, 456, 461, 692, 788, 823, 879, 929, 1005, 1011, 1025], "A": [-103, -103, -74, 46, 46, 47, 47, 81, 128, 173, 173, 184, 184, 204, 219, 282, 285, 285, 318, 318, 386, 386, 407, 407, 420, 452, 452, 485, 687, 687, 800, 800, 979, 991, 1025, 1047], "L": [-95, 47, 51, 61, 86, 118, 151, 156, 156, 174, 197, 231, 232, 235, 250, 266, 271, 296, 322, 324, 324, 336, 403, 410, 410, 430, 448, 464, 693, 787, 832, 886, 906, 999, 1014, 1027]}, "dispersion_cm-1": {"(ζ, 0, 0)": {"ζ = 0": [-110, -110, -74, 0, 0, 0, 50, 53, 138, 159, 165, 204, 207, 207, 222, 277, 290, 298, 319, 391, 391, 411, 411, 413, 419, 423, 448, 451, 687, 687, 800, 917, 974, 991, 1012, 1024], "ζ = 1/4*": [-110, -18, 38, 45, 68, 68, 89, 118, 131, 166, 193, 207, 208, 230, 236, 280, 282, 295, 303, 345, 384, 388, 390, 409, 420, 432, 454, 460, 689, 747, 795, 911, 943, 1008, 1008, 1024], "ζ = 1/2": [-113, 31, 40, 46, 88, 125, 144, 153, 162, 187, 204, 225, 227, 247, 248, 265, 275, 291, 323, 324, 328, 334, 389, 414, 423, 441, 456, 461, 692, 788, 823, 879, 929, 1005, 1011, 1025]}, "(ζ, ζ, 0)": {"ζ = 0": [-110, -110, -74, 0, 0, 0, 50, 53, 138, 159, 165, 204, 207, 207, 222, 277, 290, 298, 319, 391, 391, 411, 411, 413, 419, 423, 448, 451, 687, 687, 800, 917, 974, 991, 1012, 1024], "ζ = 1/3*": [-22, 44, 44, 91, 91, 116, 149, 149, 163, 204, 204, 210, 244, 244, 262, 269, 273, 273, 283, 339, 339, 358, 380, 380, 442, 443, 448, 448, 751, 751, 830, 899, 899, 1007, 1007, 1024], "ζ = 1/2": [-113, 31, 40, 46, 88, 125, 144, 153, 162, 187, 204, 225, 227, 247, 248, 265, 275, 291, 323, 324, 328, 334, 389, 414, 423, 441, 456, 461, 692, 788, 823, 879, 929, 1005, 1011, 1025]}, "(0, 0, ζ)": {"ζ = 0": [-110, -110, -74, 0, 0, 0, 50, 50, 146, 159, 159, 204, 207, 207, 222, 277, 277, 290, 319, 319, 391, 391, 411, 411, 419, 448, 448, 484, 687, 687, 800, 800, 979, 991, 1024, 1047], "ζ = 1/4*": [-107, -107, -74, 27, 27, 53, 53, 53, 139, 161, 161, 199, 199, 204, 220, 281, 281, 286, 318, 318, 389, 389, 408, 408, 419, 450, 450, 485, 687, 687, 800, 800, 979, 991, 1024, 1047], "ζ = 1/2": [-103, -103, -74, 46, 46, 47, 47, 81, 128, 173, 173, 184, 184, 204, 219, 282, 285, 285, 318, 318, 386, 386, 407, 407, 420, 452, 452, 485, 687, 687, 800, 800, 979, 991, 1025, 1047]}}, "density_of_states": {"bin_width_cm-1": 100, "percent_of_modes": [12, 15, 21, 13, 13, 0, 2, 5, 4, 4, 8], "percent_imaginary": 3.6}, "mean_frequency_cm-1": null, "zero_point_energy_meV_per_atom": null, "vibrational_entropy_J_per_K_mol_atoms": null, "isochoric_heat_capacity_J_per_K_mol_atoms": null}, "structure": {"cell": {"a": 5.394, "c": 6.414}, "sites": [["Ag", "1a", 0, 0, 0], ["V", "2d", "1/3", "2/3", 0.2483], ["As", "1b", 0, 0, 0.5], ["O", "2d", "1/3", "2/3", -0.001], ["O", "6i", 0.1549, 0.8451, 0.3313]], "relaxed_in": "r²SCAN", "starting_structure": "a calculated one from the Alexandria database"}, "ground_state": {"method": "r²SCAN", "program": "our DFT code", "energy_above_hull_meV_per_atom": 82, "magnetic_order": "none"}, "notes_on_the_results": {"notes": ["There are imaginary modes at 4 of the 4 wavevectors that were calculated. The lowest calculated mode is 113i cm⁻¹ at M. It has 97% of its kinetic energy on O. O moves furthest. So the crystal would distort at 0 K, unless zero-point motion prevents it. Heat can make such a structure stable, which harmonic phonons can't show.", "The sums over the modes don't count as values, since they need every mode to be real. With every imaginary mode, which is 3.6% of all, taken as a real one of the same size, the sums over the zone give a mean frequency of 388 cm⁻¹, a zero-point energy of 72.1 meV per atom, and at 298 K an entropy of 22.3 and a heat capacity of 18.4 J/(K·mol of atoms). The lowest gap in the spectrum runs from 485 to 687 cm⁻¹."]}, "run_times": {"this_property": ["Our DFT code, r²SCAN single point, 13 runs (12 atoms, 144 k-points): 16 to 42 s each on 4 vCPUs (Intel Xeon), summing to 7.1 min.", "Our DFT code, r²SCAN single point, 29 runs (24 atoms, 72 k-points): 13 to 39 s each on 16 vCPUs, summing to 10 min.", "Our DFT code, r²SCAN DFPT permittivity and Born charges with their ground state (12 atoms, 5×5×5 k-mesh, further k-points of its own for the field's response): 28 s on 16 vCPUs (Intel Xeon).", "phonopy, phonon spectrum and thermal properties from given force constants (12 atoms): 2 s on 4 vCPUs (AMD EPYC).", "phonopy, phonon density of states from given force constants (12 atoms): 2 s on 4 vCPUs (AMD EPYC).", "phonopy, phonon dispersion from given force constants (12 atoms): 1 s on 4 vCPUs (AMD EPYC).", "Together these used 3.4 vCPU-hours."]}}